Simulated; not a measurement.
{"series": "Scattering at the faces of Mo (bcc), flat and bare", "what_changes": "the face", "about": "These values are gathered from the members' own records, and the series may have further members that aren't given here. A pair of members is compared in the methods that have both. The methods disagree on it if two put it in opposite orders, each by more than any stated margin, and it's otherwise too close to tell if one is within that margin. Signs are counted likewise. A percentage is null where the mean size is within the margin. Agreement between methods doesn't show that they're right.", "quantities": [{"quantity": "drift_lost", "methods_and_checks": ["Plane-wave PAW DFT in the DFT code gave the probabilities with which the face reflects each Bloch state at the Fermi level of a half-infinite crystal into each other one. Boltzmann's equation then gave what that costs a current along the face, with the crystal's own band velocities and one mean free path for all states. Nothing is fitted. Each face is flat, and was relaxed in r²SCAN in its smallest repeat. All methods share those structures. Faces and their endings were chosen by their geometry, and not by their energies. drift_lost is 0 for a face that keeps every electron's velocity along it, and 1 for a diffuse one, and it passes 1 where electrons are turned back. One minus it is the specularity that gives a thick film the same resistivity under Fuchs' boundary condition on this crystal's own Fermi surface. That isn't the one that the free-electron formula would fit, nor the share that keeps its wavevector. The added resistivity times the thickness is for one such face on a film that is much thicker than the mean free path, and doesn't depend on that path. Both are means over the current's directions in the face, unless one is named. A point defect's cross-section is the rise in drift_lost over the flat bare face's, times the area for each defect. The atoms are frozen. Left out are roughness on scales beyond the cell, any conduction by surface states or by a covering layer itself, collisions while an electron lingers at the face, and a thin film's own quantised bands. This method missed its lab check. The main method differed from 14 measured rises in resistivity of thin single-crystal films, of 6 elemental metals, by a factor of 1.8 on average (all too low), with a guessed roughness or cover and the other face diffuse. In the one magnet it was over fourfold too low. It differed from 12 measured effects of covering or roughening a face by a factor of 2.0 on average, and on differences between one metal's covers did hardly better than predicting none. Nearly all of those measurements are from one laboratory. No compound has a firm check. Earlier calculations of scattering at faces missed too. For adsorbates in eight small cells, a cutoff of 570 eV, a thicker slab and a denser self-consistent mesh each moved drift_lost by at most 1.5%, four times the summed k-points by at most 3% (but one bare face's by 7%), and a deeper and finer relaxation by at most 6%. Cells 1.5 times as wide moved it by at most 3% for four rough faces and by +13% for an oxidised one, and raised four lone adsorbates' cross-sections by 0 to 23%. A smearing of 0.2 eV can itself change a face's reflections. Quantum wave packets, in tight-binding models fitted to DFT, were run on wide unrelaxed films 4 to 10 nm thick, with a lifetime of 15 fs. Their rise over the bulk's resistivity was the following multiple of this model's for the same finite film: 1.07 to 1.4 for rough Cu(111) and Cu(100), 1.4 to 1.6 for rough Rh(111), 1.6 to 2.4 for rough Mo(100), 0.8 to 0.9 for flat Cu(111), 1.2 to 1.3 for flat Rh(111), and 1.6 to 1.9 for flat Mo(100). On flat Cu(100) they gave a rise of 2 to 4%, where this model gives under 0.5%."], "members": [{"member": "Mo(110)", "r²SCAN": 0.099, "PBEsol": 0.106, "LAK": 0.089}, {"member": "Mo(100)", "note": "In this cell the flat bare face is unreconstructed, though in a wider one it reconstructs, and its drift_lost in r²SCAN is then 0.63 at the Fermi level.", "r²SCAN": 0.754, "PBEsol": 0.718, "LAK": 0.78}, {"member": "Mo(211)", "r²SCAN": 0.38, "PBEsol": 0.413, "LAK": 0.355}, {"member": "Mo(310)", "r²SCAN": 0.568, "PBEsol": 0.57, "LAK": 0.558}, {"member": "Mo(111)", "r²SCAN": 0.938, "PBEsol": 0.94, "LAK": 0.943}, {"member": "Mo(321)", "r²SCAN": 0.602, "PBEsol": 0.599, "LAK": 0.605}, {"member": "Mo(411)", "r²SCAN": 0.573, "PBEsol": 0.591, "LAK": 0.557}, {"member": "Mo(210)", "r²SCAN": 0.766, "PBEsol": 0.759, "LAK": 0.773}], "agreement": {"margin": 0.02, "all methods": {"on_each_member's_sign": {"agree": 8, "disagree": 0}, "on_each_pair's_order": {"agree": 25, "disagree": 0, "too_close_to_tell": 3}}, "PBEsol against r²SCAN": {"on_each_member's_sign": {"agree": 8, "disagree": 0}, "on_each_pair's_order": {"agree": 25, "disagree": 0, "too_close_to_tell": 3}, "mean_difference": 0.002, "mean_absolute_difference_as_percent_of_the_mean_size": 2.3, "mean_absolute_difference_in_changes_between_members_as_percent_of_their_mean_size": 7.6}, "LAK against r²SCAN": {"on_each_member's_sign": {"agree": 8, "disagree": 0}, "on_each_pair's_order": {"agree": 26, "disagree": 0, "too_close_to_tell": 2}, "mean_difference": -0.0025, "mean_absolute_difference_as_percent_of_the_mean_size": 2.2, "mean_absolute_difference_in_changes_between_members_as_percent_of_their_mean_size": 6.3}}}, {"quantity": "one face's added resistivity times the film's thickness, in µΩ cm nm", "methods_and_checks": ["Plane-wave PAW DFT in the DFT code gave the probabilities with which the face reflects each Bloch state at the Fermi level of a half-infinite crystal into each other one. Boltzmann's equation then gave what that costs a current along the face, with the crystal's own band velocities and one mean free path for all states. Nothing is fitted. Each face is flat, and was relaxed in r²SCAN in its smallest repeat. All methods share those structures. Faces and their endings were chosen by their geometry, and not by their energies. drift_lost is 0 for a face that keeps every electron's velocity along it, and 1 for a diffuse one, and it passes 1 where electrons are turned back. One minus it is the specularity that gives a thick film the same resistivity under Fuchs' boundary condition on this crystal's own Fermi surface. That isn't the one that the free-electron formula would fit, nor the share that keeps its wavevector. The added resistivity times the thickness is for one such face on a film that is much thicker than the mean free path, and doesn't depend on that path. Both are means over the current's directions in the face, unless one is named. A point defect's cross-section is the rise in drift_lost over the flat bare face's, times the area for each defect. The atoms are frozen. Left out are roughness on scales beyond the cell, any conduction by surface states or by a covering layer itself, collisions while an electron lingers at the face, and a thin film's own quantised bands. This method missed its lab check. The main method differed from 14 measured rises in resistivity of thin single-crystal films, of 6 elemental metals, by a factor of 1.8 on average (all too low), with a guessed roughness or cover and the other face diffuse. In the one magnet it was over fourfold too low. It differed from 12 measured effects of covering or roughening a face by a factor of 2.0 on average, and on differences between one metal's covers did hardly better than predicting none. Nearly all of those measurements are from one laboratory. No compound has a firm check. Earlier calculations of scattering at faces missed too. For adsorbates in eight small cells, a cutoff of 570 eV, a thicker slab and a denser self-consistent mesh each moved drift_lost by at most 1.5%, four times the summed k-points by at most 3% (but one bare face's by 7%), and a deeper and finer relaxation by at most 6%. Cells 1.5 times as wide moved it by at most 3% for four rough faces and by +13% for an oxidised one, and raised four lone adsorbates' cross-sections by 0 to 23%. A smearing of 0.2 eV can itself change a face's reflections. Quantum wave packets, in tight-binding models fitted to DFT, were run on wide unrelaxed films 4 to 10 nm thick, with a lifetime of 15 fs. Their rise over the bulk's resistivity was the following multiple of this model's for the same finite film: 1.07 to 1.4 for rough Cu(111) and Cu(100), 1.4 to 1.6 for rough Rh(111), 1.6 to 2.4 for rough Mo(100), 0.8 to 0.9 for flat Cu(111), 1.2 to 1.3 for flat Rh(111), and 1.6 to 1.9 for flat Mo(100). On flat Cu(100) they gave a rise of 2 to 4%, where this model gives under 0.5%."], "members": [{"member": "Mo(110)", "r²SCAN": 1.04, "PBEsol": 1.08, "LAK": 0.97}, {"member": "Mo(100)", "note": "In this cell the flat bare face is unreconstructed, though in a wider one it reconstructs, and its drift_lost in r²SCAN is then 0.63 at the Fermi level.", "r²SCAN": 9.64, "PBEsol": 8.8, "LAK": 10.48}, {"member": "Mo(211)", "r²SCAN": 4.36, "PBEsol": 4.61, "LAK": 4.21}, {"member": "Mo(310)", "r²SCAN": 7.03, "PBEsol": 6.8, "LAK": 7.22}, {"member": "Mo(111)", "r²SCAN": 10.83, "PBEsol": 10.58, "LAK": 11.21}, {"member": "Mo(321)", "r²SCAN": 6.8, "PBEsol": 6.58, "LAK": 7.06}, {"member": "Mo(411)", "r²SCAN": 7.1, "PBEsol": 7.06, "LAK": 7.2}, {"member": "Mo(210)", "r²SCAN": 9.08, "PBEsol": 8.7, "LAK": 9.53}], "agreement": {"margin": 0.3, "all methods": {"on_each_member's_sign": {"agree": 8, "disagree": 0}, "on_each_pair's_order": {"agree": 24, "disagree": 0, "too_close_to_tell": 4}}, "PBEsol against r²SCAN": {"on_each_member's_sign": {"agree": 8, "disagree": 0}, "on_each_pair's_order": {"agree": 24, "disagree": 0, "too_close_to_tell": 4}, "mean_difference": -0.209, "mean_absolute_difference_as_percent_of_the_mean_size": 4.0, "mean_absolute_difference_in_changes_between_members_as_percent_of_their_mean_size": 10.2}, "LAK against r²SCAN": {"on_each_member's_sign": {"agree": 8, "disagree": 0}, "on_each_pair's_order": {"agree": 25, "disagree": 0, "too_close_to_tell": 3}, "mean_difference": 0.25, "mean_absolute_difference_as_percent_of_the_mean_size": 4.4, "mean_absolute_difference_in_changes_between_members_as_percent_of_their_mean_size": 10.3}}}]}